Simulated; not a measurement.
{"formula": "Sr4SeS3", "space_group": "C2/m", "property": "point defect", "of": {"defect": "S on Se's site"}, "method": {"name": "r²SCAN+rVV10 supercell at one k-point, searched from several starting structures in PBEsol, corrected for its size, and set against HSE06's band edges", "program": "VASP 6.6.1, with our DFT code for the band edges and the permittivity, and pydefect 0.10.1 for the correction"}, "notes": ["Charges from +2 to −2 were calculated, in a supercell of 48 atoms whose images lie 11.4 Å apart. There, at one mean-value k-point, away from Γ, VASP relaxed 17 defect structures with PBEsol, and then, with r²SCAN+rVV10, the best at each charge that the defect held. A relaxation stops, often at its first step in the second functional, once it is predicted to gain under 4 meV more in the first or 8 meV in the second, and that gain is counted. One that runs out of steps may have up to 50 meV left. The size correction (after Kumagai and Oba) uses a static permittivity of 10.3.", "An electron that might trap itself beside it wasn't sought. Only the nearest neighbours are listed, so longer bonds may be left out. HSE06 often makes so wide a gap too narrow, by a few tenths of an eV or, in the widest, by over 2 eV, so levels may lie further from one edge or both than is given, and one just inside the true gap may be missed. The edges' error also passes into the formation energies of charged states, and of those with a shallow or localised carrier.", "The remaining notes are on the crystal's structure and ground state.", "The gap in r²SCAN+rVV10 is typically 20 to 30% too narrow, by our tests."], "caution": "Some of these results are doubtful; see the notes after them.", "structure": {"cell": {"a": 14.241, "b": 4.293, "c": 7.44, "beta": 100.04}, "sites": [["Sr", "4i", 0.1255, 0, 0.3804], ["Sr", "4i", 0.3714, 0, 0.129], ["Se", "2a", 0, 0, 0], ["S", "2d", 0, 0.5, 0.5], ["S", "4i", 0.2514, 0, 0.7491]], "relaxed_in": "r²SCAN+rVV10", "starting_structure": "a calculated one from the Materials Project"}, "values": {"host_band_gap_eV": 3.27, "stable_charges": [0], "transition_levels": [], "formation_energy_with_fermi_level_at_valence_band_top_eV": {"0": -0.01}, "formation_energy_with_fermi_level_in_mid_gap_eV": -0.01, "growth_for_these_energies": {"favours_the_defect": "most", "chemical_potentials_from_elements_at_0_K_eV": {"S": -4.98, "Se": -4.78}, "in_equilibrium_with": ["the phases into which the crystal would decompose, in its place", "solid SrS from the Materials Project", "solid SrSe from the Materials Project"]}}, "ground_state": {"method": "r²SCAN+rVV10", "program": "our DFT code", "energy_above_hull_meV_per_atom": 5, "magnetic_order": "none"}, "notes_on_the_results": {"notes": ["Aligned by the mean electrostatic potential, HSE06's valence-band top lies 0.37 eV below r²SCAN+rVV10's, and its conduction-band bottom 0.21 eV above r²SCAN+rVV10's, whose gap is 2.70 eV with the supercell's settings. Unless it is said below, a deep level stays put while those edges move, so its depth changes by that edge's shift.", "The defect is neutral at every Fermi level, with no level in the gap.", "At a charge of 0, it has 6 Sr at 3.03 Å, where Se had 6 Sr at 3.08 Å.", "These energies put the crystal 5 meV per atom above its competing phases of other formulas, which is within the functional's error, so it is taken as level with them, which narrows the chemical potentials' range or fixes them.", "With the Fermi level at the valence-band top, the formation energy is 1.41 eV at a charge of +2. By these runs that charge is never stable, and in a larger cell the defect may not keep it.", "When neutral it costs about nothing, so it mixes freely with the host."], "on_the_method": {"known_error": "This sort of defect wasn't checked systematically, but donors' levels deeper than 0.1 eV were 0.4 eV from measured ones on average, and anion vacancies' 0.6 eV; formation energies were 0.5 eV off for Schottky and Frenkel pairs, nearly all in halides, and a like calculation of neutral oxygen vacancies was 0.8 eV off."}}, "run_times": {"this_property": ["Our DFT code, r²SCAN single point, 2 runs (8 atoms): 8 s (48 k-points) and 12 s (200 k-points) on 4 vCPUs (AMD EPYC).", "Our DFT code, r²SCAN single point with band energies, 3 runs (8 atoms, 48 k-points): from 8 s (bands at 15 k-points) to 19 s (bands at 97 k-points) on 4 vCPUs (AMD EPYC), summing to 37 s.", "Our DFT code, HSE06 single point (8 atoms, 48 k-points): 23 s on 16 vCPUs (AMD EPYC).", "Our DFT code, r²SCAN single point with band energies (8 atoms, 80 k-points, bands at 4 k-points): 8 s on 4 vCPUs (AMD EPYC 9R45).", "Our DFT code, r²SCAN DFPT Γ-point phonons, permittivity and Born charges with their ground state (8 atoms, 48 k-points, further k-points of its own for the field's response): 2.2 min on 4 vCPUs (Intel Xeon Platinum 8488C).", "pydefect, finite-size charge corrections, 20 runs: 1 to 3 s each on 4 vCPUs, summing to 38 s.", "Its runs, timed or not, include those on the perfect crystal, and any on an element, but not those behind its hull of competing phases."]}}